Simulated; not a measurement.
{"series": "ZrBr2*, on the clean faces of conductors", "what_changes": "the face", "about": "These values are gathered from the members' own records, and the series may have further members that aren't given here. A pair of members is compared in the methods that have both. The methods disagree on it if two put it in opposite orders, each by more than any stated margin, and it's otherwise too close to tell if one is within that margin. Signs are counted likewise. A percentage is null where the mean size is within the margin. Agreement between methods doesn't show that they're right.", "quantities": [{"quantity": "the energy of Zr(solid) + 2 HBr(g) → ZrBr2* + H2(g), in eV", "methods_and_checks": ["Plane-wave PAW DFT. rev-vdW-DF2 made the structures and vibrations, from starts that learned potentials proposed, and r²SCAN+rVV10, optB88-vdW and RPBE are single points on those structures. optB88-vdW is close kin to rev-vdW-DF2, so their agreement shows little, and RPBE has no dispersion, so it binds large fragments too weakly. A star marks what is adsorbed. Each fragment is alone in its cell on a clean face, where a film that grows is crowded and rough. Energies are electronic, with no zero-point energy unless they say so. Against 9 binding energies of H, O and small molecules on Ru, Rh and Ir, derived from measurements, the mean absolute error was 0.33 eV (29% of the mean size) in rev-vdW-DF2, 0.49 (43%) in r²SCAN+rVV10, 0.33 (29%) in optB88-vdW and 0.29 (25%) in RPBE. In rev-vdW-DF2, all of them were too strong. RPBE's error is mostly that of NH₃ and two alkanes, which it binds too weakly or not at all. In rev-vdW-DF2, 7 differences between them of over 0.2 eV (0.61 on average) were 25% off, and 100% had the right sign. So rev-vdW-DF2 missed our pass mark (0.2 eV and 25%, with differences under 50% off and 85% right in sign). Trends between faces are barely tested. No measured case had a halogen, a precursor or a large ligand, or was on Mo or a compound. In all 26 whole reactions that were checked against tabulated enthalpies (of metal halides, carbonyls and RuO₄), all four methods put the way from the gaseous precursor to the film too far uphill, by a mean 1.6 to 1.9 eV a molecule (47% to 57% of the mean size). Their spread doesn't show this error, and how it's shared among the steps is unknown."], "members": [{"member": "D0₂₃-ZrAl₃(110)", "rev-vdW-DF2": -4.13, "r²SCAN+rVV10": -4.45, "optB88-vdW": -4.26, "RPBE": -3.68}, {"member": "ZrSi₂(021)", "rev-vdW-DF2": -4.64, "r²SCAN+rVV10": -4.95, "optB88-vdW": -4.73, "RPBE": -3.92}], "agreement": {"margin": 0.05, "all methods but RPBE": {"on_each_member's_sign": {"agree": 2, "disagree": 0}, "on_each_pair's_order": {"agree": 1, "disagree": 0}}, "all methods": {"on_each_member's_sign": {"agree": 2, "disagree": 0}, "on_each_pair's_order": {"agree": 1, "disagree": 0}}, "r²SCAN+rVV10 against rev-vdW-DF2": {"on_each_member's_sign": {"agree": 2, "disagree": 0}, "on_each_pair's_order": {"agree": 1, "disagree": 0}, "mean_difference": -0.315, "mean_absolute_difference_as_percent_of_the_mean_size": 7.2, "mean_absolute_difference_in_changes_between_members_as_percent_of_their_mean_size": 2.0}, "optB88-vdW against rev-vdW-DF2": {"on_each_member's_sign": {"agree": 2, "disagree": 0}, "on_each_pair's_order": {"agree": 1, "disagree": 0}, "mean_difference": -0.11, "mean_absolute_difference_as_percent_of_the_mean_size": 2.5, "mean_absolute_difference_in_changes_between_members_as_percent_of_their_mean_size": 7.8}, "RPBE against rev-vdW-DF2": {"on_each_member's_sign": {"agree": 2, "disagree": 0}, "on_each_pair's_order": {"agree": 1, "disagree": 0}, "mean_difference": 0.585, "mean_absolute_difference_as_percent_of_the_mean_size": 13.3, "mean_absolute_difference_in_changes_between_members_as_percent_of_their_mean_size": 52.9}}}]}